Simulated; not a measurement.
{"property": "cleavage", "host": "TaN", "host_structure": "WC-type", "plane": "(1 0 -1 0)", "series": ["The cleavage of WC-type TaN", "The cleavage of WC-type crystals on (1 0 -1 0)"], "definition": "The work of separation is the energy to part the crystal at a cut, per unit area, and so is the sum of the two new faces' energies. The rigid one moves the two sides apart with no atom relaxed, and the traction is its slope with the opening. The cut is the one with the lowest relaxed work that was found in the plane's own cell, and the lowest work also counts any wider cell that was searched. Griffith's toughness is the stress intensity at which a sharp mode-I crack on this plane releases the lowest work, by anisotropic elasticity in plane strain. It is given as a range over the directions of the crack's front. It leaves out lattice trapping and plastic flow, so a ductile metal's real toughness is far higher. The z axis is the plane's normal, so a slab's upper face is (1 0 -1 0).", "method": "r²SCAN in VASP 6.6.1 (a patched build), on 14 atoms that are 17.8 Å thick, in a cell of 2.88 × 2.94 Å, with about 12.5 Å of vacuum once they're apart. The learned potential PET-MAD ranked 3 cuts of the plane's own cell, and searched the lowest for other forms, in 62 relaxations from shakes and bursts of heat. It searched 3 doubled cells and the 2×2 one likewise, for reconstructions and stepped cuts, in 2409 more. r²SCAN then relaxed the starts that are listed, and every value and structure here is DFT's. No atom was added or removed, and a reconstruction of a longer period would be missed. Forms in which N or O pairs as in a molecule were left out, where there was any other. Proposed forms in which a layer peels off were left out, since in a metastable crystal they begin another phase. So were clean faces on which the search's heat or hard shakes had put an atom on another element's site, or sunk one metal below another, which takes diffusion. The slab's middle, with 4 of its atoms, was held as in the crystal. The rest was relaxed on 98 k-points, and the energy is on 256 k-points, with Methfessel–Paxton smearing of 0.2 eV and, where its faces differ, a dipole correction. A relaxation had that only if the slab has a gap and its two vacuum levels differ by over 1 eV. The closed cell has the same points in the plane, and its cut was opened by lengthening its third vector, with fewer points along that as it opens, which can move the curve's tail by up to 3% of the work. All values are from plane waves to 600 eV and the PAW datasets Ta_sv_GW and N_GW_new. Stresses were corrected for the basis's Pulay stress. Moments, parallel on each face, were tried on any d elements among the atoms that lose bonds, and then also on any C or N that loses about three or more. A magnetic state is given if it's over 4 meV lower, so where moments are just setting in, a traction can be too high by a few per cent of the peak. PBEsol, RPBE and r²SCAN+rVV10 repeated the key energies, and the traction at r²SCAN's peak, as single points on its structures, strained to their own lattices, but for r²SCAN+rVV10, which is on r²SCAN's. The other functionals had the starting moments of r²SCAN's magnetic states, and tried no others. Bader's charges are from critic2. Neighbours are listed out to 2.72 Å, or to 1.22 times the nearest one's distance if that is more, and gaps are those on the k-mesh. There is no spin–orbit coupling, zero-point motion or temperature.", "known_errors": "The main method missed its check against published measurements, most of them taken from abstracts or at second hand: Griffith's toughness was off by 64% (1.3 MPa√m) at the median of 12 measured planes of metallic crystals, and too low in 9, as plastic flow adds to the real one, and the order was right in 60% of the pairs whose measurements differ by over 30%. The plane of lowest toughness was one that is seen to cleave most readily in 36 of 47 crystals. In a sample of planes, a finer k-mesh or a thicker slab moved the work by under 1%, but by 3% where a face reconstructs deeply. Single points in a second code, our DFT code, on the same structures gave most works within 2%, and all within about 4%. With dispersion a slab still attracts its images: twice the vacuum raised such functionals' works by up to 0.013 J/m², which is 3% of a layered crystal's. A harder search of the wider cells was then added wherever a wider form competes, except in metallic elements, but such a plane may have a still lower one. The traction is that of the cut of the lowest rigid work, and on the learned potential another cut's peak is over 10% lower in 4% of planes.", "doubts": ["Some of these results are doubtful; see the notes after them."], "rigid_work_of_separation_J_per_m2": {"r2SCAN": 6.96, "PBEsol": 6.84, "RPBE": 5.71, "r2SCAN+rVV10": 7.67}, "relaxed_work_of_separation_J_per_m2": {"r2SCAN": 4.19, "PBEsol": 4.22, "RPBE": 2.94, "r2SCAN+rVV10": 4.96}, "agreement_on_the_lowest_work": "The methods span 2.02 J/m², or 50% of their mean size.", "peak_traction_GPa": {"r2SCAN": 62.8, "PBEsol": 62.8, "RPBE": 55.2, "r2SCAN+rVV10": 64.9}, "agreement_on_the_traction": "The methods span 9.7 GPa, or 16% of their mean size.", "opening_at_the_peak_r2SCAN_ang": 0.51, "Griffith_toughness_r2SCAN_MPa_sqrt_m": [1.6, 1.65], "stiffness_along_the_normal_r2SCAN_GPa": 677, "cut": {"bonds_broken_in_the_cell": "2 Ta–N of 2.23 Å", "outermost_atoms": "1 N on the upper face and 1 Ta on the lower", "gap_between_its_atomic_planes_ang": 1.7, "bonds_broken_per_nm2": 23.6, "rigid_work_per_broken_bond_r2SCAN_eV": 1.84}, "perfect_crystal_r2SCAN": {"space_group": "P-6m2 (187)", "conventional_cell_to_which_the_indices_refer": {"a_ang": 2.936, "c_ang": 2.885, "gamma": 120.0}, "atoms": [{"element": "Ta", "neighbours_ang": "6 N at 2.226", "bader_charge_e": 1.64}, {"element": "N", "neighbours_ang": "6 Ta at 2.226", "bader_charge_e": -1.64}]}, "starts_on_the_coarser_mesh_r2SCAN": [{"start": "the rigid cut", "work_J_per_m2": 6.17}, {"start": "the potential's lowest", "work_J_per_m2": 4.19, "ended": "as the one given"}, {"start": "a shake of the best", "work_J_per_m2": 4.19}, {"start": "the potential's lowest", "cells": 2, "work_J_per_m2": 4.61}], "relaxed_slab_r2SCAN": {"work_function_eV": {"upper_face": 5.46, "lower_face": 3.76}, "outermost_atoms_of_the_upper_face": [{"element": "N", "depth_ang": 0.0, "moved_outwards_ang": -0.19, "moved_sideways_ang": 0.0, "neighbours_ang": "4 Ta at 2.143", "bader_charge_e": -1.57}, {"element": "Ta", "depth_ang": 0.6, "moved_outwards_ang": 0.06, "moved_sideways_ang": 0.0, "neighbours_ang": "4 N at 2.143, 2 N at 2.275", "bader_charge_e": 2.08}, {"element": "N", "depth_ang": 2.36, "moved_outwards_ang": 0.0, "moved_sideways_ang": 0.0, "neighbours_ang": "4 Ta at 2.221, 2 Ta at 2.275", "bader_charge_e": -1.63}], "outermost_atoms_of_the_lower_face": [{"element": "N", "depth_ang": 0.0, "moved_outwards_ang": 1.13, "moved_sideways_ang": 1.44, "neighbours_ang": "4 Ta at 2.109", "bader_charge_e": -1.64}, {"element": "Ta", "depth_ang": 0.46, "moved_outwards_ang": -0.18, "moved_sideways_ang": 1.44, "neighbours_ang": "4 N at 2.109", "bader_charge_e": 1.59}], "structure": {"cell_ang": [[2.885, 0.0, 0.0], [0.0, 2.936, 0.0], [0.0, 0.0, 28.6]], "atoms_ang": ["Ta -1.441 -1.469 6.426", "N -2.883 -0.001 5.963", "Ta 0.002 -2.937 8.777", "N -1.441 -1.469 9.653", "Ta 0.002 -4.405 11.332", "N -1.441 -2.937 12.183", "Ta 0.002 -5.873 13.878", "N -1.441 -4.405 14.725", "Ta 0.002 -7.340 16.420", "N -1.441 -5.873 17.263", "Ta 0.002 -8.808 18.969", "N -1.441 -7.340 19.806", "Ta 0.002 -10.276 21.566", "N -1.441 -8.808 22.164"]}}, "notes_on_the_results": {"doubts": ["Even in the plane's own cell, the clean faces are a reconstruction that the search found, and which may need heat to form. Relaxed as they were cut, their work without spin is 1.98 J/m², or 47%, higher."]}, "run_times": ["r²SCAN relaxation of the crystal, in VASP (2 atoms): 229 s on 16 vCPUs (AMD EPYC).", "a search of cuts and their faces on the learned potential PET-MAD (14 atoms): 123 s on 16 vCPUs (AMD EPYC).", "r²SCAN relaxation of a slab, in VASP, 2 runs (14 atoms): 1,093 to 1,722 s each on 16 vCPUs (AMD EPYC).", "r²SCAN trial of moments, in VASP (14 atoms): 813 s on 16 vCPUs (AMD EPYC).", "r²SCAN relaxation of a slab, from a shake, in VASP (14 atoms): 1,255 s on 16 vCPUs (AMD EPYC).", "r²SCAN single point of the closed cell, in VASP (14 atoms): 682 s on 16 vCPUs (AMD EPYC).", "r²SCAN single point of a slab, in VASP (14 atoms): 2,841 s on 16 vCPUs (AMD EPYC).", "r²SCAN single point of a partly opened cut, in VASP, 11 runs (14 atoms): 262 to 892 s each on 16 vCPUs (AMD EPYC, Intel Xeon).", "PBEsol relaxation of the crystal, in VASP (2 atoms): 56 s on 16 vCPUs (AMD EPYC).", "PBEsol single point of the closed cell, in VASP (14 atoms): 259 s on 16 vCPUs (Intel Xeon).", "PBEsol single point of a slab, in VASP, 2 runs (14 atoms): 681 to 1,970 s each on 16 vCPUs (AMD EPYC).", "PBEsol single point of a partly opened cut, in VASP (14 atoms): 353 s on 16 vCPUs (AMD EPYC).", "RPBE relaxation of the crystal, in VASP (2 atoms): 53 s on 16 vCPUs (AMD EPYC).", "RPBE single point of the closed cell, in VASP (14 atoms): 488 s on 16 vCPUs (Intel Xeon).", "RPBE single point of a slab, in VASP, 2 runs (14 atoms): 960 to 1,500 s each on 16 vCPUs (AMD EPYC, Intel Xeon).", "RPBE single point of a partly opened cut, in VASP (14 atoms): 347 s on 16 vCPUs (AMD EPYC).", "r²SCAN+rVV10 single point of the closed cell, in VASP (14 atoms): 494 s on 16 vCPUs (AMD EPYC).", "r²SCAN+rVV10 single point of a slab, in VASP, 2 runs (14 atoms): 1,846 to 4,266 s each on 16 vCPUs (AMD EPYC).", "r²SCAN+rVV10 single point of a partly opened cut, in VASP (14 atoms): 482 s on 16 vCPUs (AMD EPYC).", "r²SCAN single point of a slab, in VASP (14 atoms): 790 s on 32 vCPUs (AMD EPYC).", "a search of faces in a wider cell on the learned potential PET-MAD, 8 runs (28 to 56 atoms): 377 to 4,314 s each on 16 vCPUs (AMD EPYC, Intel Xeon).", "r²SCAN relaxation of a slab, in VASP, 2 runs (28 atoms): 758 to 1,100 s each on 32 vCPUs (AMD EPYC).", "r²SCAN phonons and stiffness of the unstrained crystal, in VASP (32 atoms): 5,324 s on 32 vCPUs (AMD EPYC)."]}